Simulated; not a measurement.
{"formula": "Y4PtGa3", "space_group": "Pmm2", "property": "relaxed structure and formation energy", "method": {"name": "r²SCAN", "program": "dft", "known_error": "On alloys and other crystals with few anions or none in our tests, it missed measured formation enthalpies by 0.05 eV per atom and volumes by 1.5% on average. Its competing phases and elements may have used any of our builds. Put on one zero, their energies agreed within 0.13 meV per atom in nine of ten, but about one magnetic run in fifty ended in another state."}, "notes": ["A learned potential took the relaxation's first steps, and DFT finished it. No distortion of lower symmetry was looked for, except any that an order of spins or orbitals brings, so the crystal may be unstable against one.", "The values with spin–orbit coupling rest on a further run, with no atom moved. All the others leave it out.", "The hull is built from a list of measured and predicted phases of these elements, in the same method. Most of those were relaxed by a learned potential and then loosely by DFT, which in a few left the potential's cell as it was.", "In our tests the cohesive energies of 22 transition metals missed by 0.4 eV per atom on average, and a compound carries its elements' errors in proportion.", "The states at the Fermi level are averaged over about 0.1 eV.", "A label such as Y1 counts that element's sites, in the structure's order.", "The formation energy is relative to hcp Y (ferromagnetic in r²SCAN, unlike the real metal; the moments lower that metal by about 40 meV per Y atom), fcc Pt and α-Ga.", "Our list of phases has no other structure of this formula, so none was compared."], "structure": {"cell": {"a": 4.114, "b": 4.17, "c": 10.924}, "sites": [["Y", "1a", 0, 0, 0], ["Y", "1b", 0, 0.5, 0.2901], ["Y", "1c", 0.5, 0, 0.5139], ["Y", "1d", 0.5, 0.5, 0.787], ["Pt", "1a", 0, 0, 0.7277], ["Ga", "1b", 0, 0.5, 0.5683], ["Ga", "1c", 0.5, 0, 0.2205], ["Ga", "1d", 0.5, 0.5, 0.0767]], "relaxed_in": "r²SCAN", "before_relaxation": {"source": "a calculated one from the Alexandria database", "space_group": "Pmm2", "cell": {"a": 3.93, "b": 4.326, "c": 11.097}, "sites": [["Y", "1a", 0, 0, 0], ["Y", "1b", 0, 0.5, 0.3002], ["Y", "1c", 0.5, 0, 0.5207], ["Y", "1d", 0.5, 0.5, 0.7928], ["Pt", "1a", 0, 0, 0.7317], ["Ga", "1b", 0, 0.5, 0.5731], ["Ga", "1c", 0.5, 0, 0.2273], ["Ga", "1d", 0.5, 0.5, 0.079]]}}, "values": {"formation_energy_eV_per_atom": -0.873, "energy_above_hull_meV_per_atom": 38, "cohesive_energy_eV_per_atom": 4.71, "band_gap_eV": 0.0, "states_at_fermi_level_per_eV_per_atom": 0.8, "unenhanced_sommerfeld_coefficient_mJ_per_K2_per_mol_of_atoms": 1.88, "density_g_per_cm3": 6.73, "volume_Å3_per_atom": 23.43, "magnetic_order": "none", "formation_energy_with_spin_orbit_eV_per_atom": -0.87, "band_gap_with_spin_orbit_eV": 0.0, "states_at_fermi_level_with_spin_orbit_per_eV_per_atom": 0.81, "dimensions_of_bonding": 3, "is_polar": true, "nearest_neighbours_Å": {"Ga–Ga": 2.61, "Pt–Ga": 2.72, "Y–Pt": 2.97, "Y–Ga": 2.99}, "neighbours": {"Y1": "1 Pt at 2.97 Å, 6 Ga (4 at 3.05 and 2 at 3.17 Å) and 6 Y (4 at 3.74 and 2 at 3.79 Å)", "Y2": "7 Ga (4 at 3.03, 1 at 3.04 and 2 at 3.11 Å) and 6 Y (2 at 3.79 and 4 at 3.82 Å)", "Y3": "5 Ga (4 at 2.99 and 1 at 3.21 Å), 2 Pt at 3.11 Å and 6 Y (2 at 3.64 and 4 at 3.82 Å)", "Y4": "4 Pt at 3.00 Å, 3 Ga (2 at 3.15 and 1 at 3.16 Å) and 6 Y (2 at 3.64 and 4 at 3.74 Å)", "Pt": "2 Ga at 2.72 Å and 7 Y (1 at 2.97, 4 at 3.00 and 2 at 3.11 Å)", "Ga1": "2 Pt at 2.72 Å (100° apart) and 7 Y (4 at 2.99, 1 at 3.04 and 2 at 3.15 Å)", "Ga2 and Ga3": "2 Ga at 2.61 Å (106° apart) and 7 Y at 3.03 to 3.21 Å"}, "lowest_mixture_of_other_formulas": [{"formula": "YGa", "space_group": "Cmcm", "share_of_atoms": 0.75, "formation_energy_eV_per_atom": -0.764, "structure_is_from": "the Materials Project"}, {"formula": "YPt", "space_group": "Pnma", "share_of_atoms": 0.25, "formation_energy_eV_per_atom": -1.351, "structure_is_from": "the Materials Project"}], "energy_above_that_mixture_meV_per_atom": 38}, "notes_on_the_results": {"notes": ["The relaxed crystal is itself among the listed phases, one from Alexandria.", "No lower state came from starting with parallel or opposed spins."]}, "run_times": {"relaxation_and_ground_state": ["The learned potential PET-MAD, first guess at the structure, which DFT may not use (8 atoms): 12 s on 4 vCPUs (Intel Xeon).", "r²SCAN single point, 17 runs (8 atoms): from 16 s (216 k-points, light settings) to 88 s (196 k-points, spin-polarised, light settings) on 4 vCPUs, summing to 15 min.", "r²SCAN single point, 2 runs (16 atoms, 108 k-points, spin-polarised, light settings): 42 to 67 s each on 16 vCPUs.", "r²SCAN relaxation (8 atoms, 200 k-points, 6 steps): 15 s on 16 vCPUs (AMD EPYC).", "r²SCAN single point with band energies (8 atoms, 240 k-points, bands at 203 k-points): 11 s on 16 vCPUs (AMD EPYC).", "r²SCAN single point with density of states (8 atoms, 147 k-points, 1,176-point k-mesh for the density of states): 13 s on 16 vCPUs (Intel Xeon).", "r²SCAN+SOC single point with density of states (8 atoms, 147 k-points, 1,176-point k-mesh for the density of states): 34 s on 16 vCPUs (AMD EPYC).", "Together these used 1.8 vCPU-hours."]}}